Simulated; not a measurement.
{"formula": "AgBiMo2O8", "space_group": "I-4", "property": "lattice thermal conductivity", "of": {"temperature_K": 300}, "method": {"name": "the phonons' Boltzmann equation with three-phonon, four-phonon and isotope scattering, and wave-like tunnelling between branches, on forces from r²SCAN", "program": "The DFT code, phono3py 4.13 and FourPhonon 1.3, with our own scripts for the force constants", "known_error": "In our tests near 300 K, some in PBEsol, crystals that were too anharmonic for this method or had imaginary modes came out at 0.3 to 4 times the measured value."}, "notes": ["The crystal is taken as perfectly ordered, and any mixing of its elements on one kind of site, as in a solid solution, would usually lower the conductivity, and greatly if their masses differ widely.", "An element's sites are numbered in the order in which the structure lists them.", "Wavevectors q are in the reciprocal axes of the conventional cell.", "The vibrations are calculated without spin–orbit coupling, which can shift them with such heavy atoms.", "The remaining notes are on the crystal's structure and ground state.", "r²SCAN puts Cu's and Ag's filled d levels too high, so such a compound's gap is typically 0.8 to 1.5 eV too narrow, and can close.", "With spin–orbit coupling a gap in r²SCAN is usually too narrow, so it needn't be nearer the real one than the gap without."], "caution": "Some of these results are doubtful; see the notes after them.", "values": {"conductivity_W_per_m_K": null}, "structure": {"cell": {"a": 5.286, "c": 11.486}, "sites": [["Ag", "2a", 0, 0, 0], ["Bi", "2c", 0, 0.5, 0.25], ["Mo", "2b", 0, 0, 0.5], ["Mo", "2d", 0, 0.5, 0.75], ["O", "8g", 0.1443, 0.238, 0.4126], ["O", "8g", 0.1559, 0.7398, 0.8319]], "relaxed_in": "r²SCAN", "starting_structure": "a calculated one from the Open Quantum Materials Database"}, "ground_state": {"method": "r²SCAN", "program": "dft", "energy_above_hull_meV_per_atom": 0, "magnetic_order": "none"}, "notes_on_the_results": {"notes": ["The conductivity isn't settled, since at 300 K the calculated widths of its phonons are on average 8.4% of their frequencies, and we trust this perturbation theory only up to 8%. The fitted force constants give no imaginary phonon.", "The solution itself came to 1.07 W/(m K), as a mean over directions. That and the figures below may be far off, and count as no values. In our tests, crystals that were too anharmonic mostly came out at 0.4 to 0.9 times their measured conductivities, but CuI at 4 times. The force constants were fitted to the forces in 118 randomly displaced supercells, with Born charges found by perturbation theory with r²SCAN.", "By direction, the solution came to 1.07 W/(m K) in the plane of a and b, and 1.06 along c.", "The heat capacity is 2.42 MJ/(m³ K). In displacements as large as classical thermal motion's, the cubic forces are 15% of the harmonic ones. The strongest bonds set that figure, which says little of a loosely held atom. Over all the modes, most of which carry little heat, the phonons' widths are on average 8.4% of their frequencies. Four-phonon collisions make 21% of the scattering of those that carry the heat.", "Half of the heat is carried by phonons below 56 cm⁻¹, and nine tenths below 322, in a spectrum that reaches 877 and whose widest gap runs from 409 to 722. Half is carried by free paths of over 1.4 nm, in modes that hold 2.7% of the heat capacity. Half is carried by phonons that are faster than 1.7 km/s, and half by those that live longer than 0.99 ps. These medians follow whichever modes still carry the heat, so more scattering can raise them.", "By frequency, in steps of 50 cm⁻¹ from zero, the shares of the heat are 48, 16, 6, 5, 6, 6, 5 and 4%, with 3% above 400. By branch, counted from the lowest at each wavevector, the first 6 carry 19, 22, 11, 3, 3 and 2%, and the other 30 together 40%.", "These are the 8 modes with the largest shares of the heat on this mesh of 810 wavevectors, each with its number of equivalent wavevectors, its frequency, speed and lifetime, and their joint share: branch 1 at q = (1/9, 0, 1/5), ×8, 18 cm⁻¹, 2.0 km/s, 10 ps, 3.0%; branch 2 at q = (1/9, 0, 1/5), ×8, 21 cm⁻¹, 2.3 km/s, 6.4 ps, 2.7%; branch 2 at q = (1/9, 0, 0), ×4, 17 cm⁻¹, 2.8 km/s, 6.9 ps, 2.6%; branch 3 at q = (1/9, 0, 1/5), ×8, 38 cm⁻¹, 4.0 km/s, 1.8 ps, 2.2%; branch 3 at q = (0, 0, 1/5), ×2, 24 cm⁻¹, 4.0 km/s, 7.1 ps, 2.2%; branch 3 at q = (1/9, 0, 0), ×4, 31 cm⁻¹, 4.3 km/s, 2.3 ps, 2.1%; branch 1 at q = (1/9, 0, 0), ×4, 14 cm⁻¹, 1.9 km/s, 12 ps, 2.1%; branch 2 at q = (1/9, 1/9, 0), ×4, 22 cm⁻¹, 2.5 km/s, 7.6 ps, 2.0%. The modes nearest Γ also stand for the longer waves that the mesh misses, so their shares, and those of the lowest frequencies, depend on the mesh. The four-phonon rates are sampled at random, so the lifetime and share of a mode that is scattered mostly that way can be far off.", "It would be 16% higher without four-phonon scattering, the same with one isotope of each element, and the same by relaxation times, which treat every collision as resisting the flow. Tunnelling between modes gives 51% of it, or 0.54 W/(m K), which is left out of the shares of the heat above. Our own correction for the longest sound waves, which phono3py's mesh samples poorly, gives 5% of the conductivity. In grains of 100 nm, whose walls scatter every phonon, it is 1.03 W/(m K), or 96% as much. That includes 0.55 W/(m K) of tunnelling, which was calculated again with the walls' scattering added to the modes' widths. Of the heat in those grains, tunnelling aside, half is carried below 65 cm⁻¹ and nine tenths below 326, and the lowest three branches carry 49%. With tunnelling, the conductivity within such a grain is 1.04 W/(m K) along a, 1.04 along b and 1.02 along c. Tunnelling isn't calculated again for the mean values without four-phonon scattering and with one isotope of each element, but is held at 0.54 W/(m K).", "By the fitted force constants, the lowest optical mode at Γ is 49 cm⁻¹, moving the atoms mostly along c, with 51% of its kinetic energy on Bi, 26% on Mo (25% on Mo1) and 23% on O (18% on O1); and the lowest mode of the waves that double the cell, at the zone-boundary point q = (0, 0, 1), is 37 cm⁻¹, moving the atoms mostly perpendicular to c, with 68% of its kinetic energy on Bi, 16% on Mo (13% on Mo2) and 15% on O (10% on O2). Under 40 cm⁻¹ the fit can be off by tens of cm⁻¹, and can hide a weak instability. A mode can be low because its atoms are heavy, so these shares needn't show which atom is held most loosely.", "At 300 K its phonons are strongly damped. Heat then also shifts their frequencies, which is left out, and can change the value by a third or more.", "A separate calculation of its harmonic spectrum, by frozen waves, found no imaginary mode at its own wavevectors."]}, "run_times": {"this_property": ["Drawing of randomly displaced supercells: 2 s on 4 vCPUs (Intel Xeon).", "r²SCAN single point, 98 runs: from 7 s (36 atoms, 4 k-points) to 31 s (48 atoms, 2×2×2 k-mesh) on 4 vCPUs (AMD EPYC), summing to 32 min.", "r²SCAN single point, 24 runs: from 7 s (60 atoms, 6 k-points) to 23 s (60 atoms, 12 k-points) on 16 vCPUs (AMD EPYC), summing to 4.3 min.", "r²SCAN DFPT permittivity and Born charges with their ground state (12 atoms, 5×5×5 k-mesh, further k-points of its own for the field's response): 11 s on 16 vCPUs (AMD EPYC).", "phono3py and FourPhonon, phonon Boltzmann transport with three-phonon scattering and randomly sampled four-phonon processes, after a fit of force constants to given forces (12 atoms, 810 three-phonon q-points): 3.4 min on 16 vCPUs (AMD EPYC).", "Together these used 4.3 vCPU-hours."]}}